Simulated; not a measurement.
{"series": "Core levels after a step on Si(100)-(2×1), with one OH and one H on each dimer, and every OH on the same side of the row: Hf(NEtMe)₄ loses one NEtMe after another, the first as it arrives from the gas", "what_changes": "the number of ligands already lost", "about": "These values are gathered from the members' own records, and the series may have further members that aren't given here. A pair of members is compared in the methods that have both. The methods disagree on it if two put it in opposite orders, each by more than any stated margin, and it's otherwise too close to tell if one is within that margin. Signs are counted likewise. A percentage is null where the mean size is within the margin. Agreement between methods doesn't show that they're right.", "quantities": [{"quantity": "Hf 4f7/2 binding energy from the clean face's vacuum level, in eV", "methods_and_checks": ["Plane-wave PAW DFT in VASP 6.6.1, as the difference of total energies with and without a core hole, corrected on a surface for the hole's periodic images. Each functional takes the same structure, which r²SCAN+rVV10 in our DFT code relaxed, mostly from a learned potential's proposal. Each element's binding energies are tied to one measured line, so the functionals' agreement on their size shows little, and it's their changes between members that test them. The runs have a frozen core, and on our test molecules r²SCAN's 2p shifts of Al, Si, P and S were on average 6 to 7% larger than all-electron PySCF's, by up to 0.6 eV, and some metals' were off by as large a share or more. A small shift whose initial- and final-state parts nearly cancel can be off by a larger one. A member with unlike atoms of an element gives the sort that its note names. Unless the quantity names an element, that atom can be of another element from one member to the next, as the one that binds comes first. Outside metals each face has its own zero, its vacuum level, so a change of binding energy between faces includes that of their potentials, and spectra wouldn't show it as it stands. Members can differ in their site and coverage, and their own records have the known errors."], "members": [{"member": "0", "note": "4f7/2 of Hf in C9H24HfN3, bonded to 3 N, and to O of the surface; its own record has a doubt; its sort is unchecked against measurements. Its energy was slow to settle, probably as electrons drifted into a level that the hole pulls down, so every functional's value may include some or all of that transfer.", "PBEsol": 19.75}, {"member": "1", "note": "4f7/2 of Hf in C6H16HfN2, bonded to 2 N, and to 2 O of the surface; its own record has a doubt; its sort is unchecked against measurements. Its energy was slow to settle, probably as electrons drifted into a level that the hole pulls down, so every functional's value may include some or all of that transfer.", "HSE06": 20.26, "PBEsol": 19.94}]}, {"quantity": "N 1s binding energy from the clean face's vacuum level, in eV", "methods_and_checks": ["Plane-wave PAW DFT in VASP 6.6.1, as the difference of total energies with and without a core hole, corrected on a surface for the hole's periodic images. Each functional takes the same structure, which r²SCAN+rVV10 in our DFT code relaxed, mostly from a learned potential's proposal. Each element's binding energies are tied to one measured line, so the functionals' agreement on their size shows little, and it's their changes between members that test them. The runs have a frozen core, and on our test molecules r²SCAN's 2p shifts of Al, Si, P and S were on average 6 to 7% larger than all-electron PySCF's, by up to 0.6 eV, and some metals' were off by as large a share or more. A small shift whose initial- and final-state parts nearly cancel can be off by a larger one. A member with unlike atoms of an element gives the sort that its note names. Unless the quantity names an element, that atom can be of another element from one member to the next, as the one that binds comes first. Outside metals each face has its own zero, its vacuum level, so a change of binding energy between faces includes that of their potentials, and spectra wouldn't show it as it stands. Members can differ in their site and coverage, and their own records have the known errors."], "members": [{"member": "0", "note": "1s of N in C9H24HfN3, bonded to 2 C and Hf; its sort is unchecked against measurements", "r²SCAN": 402.46, "HSE06": 402.5, "PBEsol": 402.59}, {"member": "1", "note": "1s of N in C6H16HfN2, bonded to 2 C and Hf; its sort is unchecked against measurements", "r²SCAN": 402.3, "HSE06": 402.37, "PBEsol": 402.45}], "agreement": {"margin": 0.1, "all methods": {"on_each_member's_sign": {"agree": 2, "disagree": 0}, "on_each_pair's_order": {"agree": 1, "disagree": 0}}, "HSE06 against r²SCAN": {"on_each_member's_sign": {"agree": 2, "disagree": 0}, "on_each_pair's_order": {"agree": 1, "disagree": 0}, "mean_difference": 0.055, "mean_absolute_difference_as_percent_of_the_mean_size": 0.0, "mean_absolute_difference_in_changes_between_members_as_percent_of_their_mean_size": 18.7}, "PBEsol against r²SCAN": {"on_each_member's_sign": {"agree": 2, "disagree": 0}, "on_each_pair's_order": {"agree": 1, "disagree": 0}, "mean_difference": 0.14, "mean_absolute_difference_as_percent_of_the_mean_size": 0.0, "mean_absolute_difference_in_changes_between_members_as_percent_of_their_mean_size": 12.5}}}, {"quantity": "C 1s binding energy from the clean face's vacuum level, in eV", "methods_and_checks": ["Plane-wave PAW DFT in VASP 6.6.1, as the difference of total energies with and without a core hole, corrected on a surface for the hole's periodic images. Each functional takes the same structure, which r²SCAN+rVV10 in our DFT code relaxed, mostly from a learned potential's proposal. Each element's binding energies are tied to one measured line, so the functionals' agreement on their size shows little, and it's their changes between members that test them. The runs have a frozen core, and on our test molecules r²SCAN's 2p shifts of Al, Si, P and S were on average 6 to 7% larger than all-electron PySCF's, by up to 0.6 eV, and some metals' were off by as large a share or more. A small shift whose initial- and final-state parts nearly cancel can be off by a larger one. A member with unlike atoms of an element gives the sort that its note names. Unless the quantity names an element, that atom can be of another element from one member to the next, as the one that binds comes first. Outside metals each face has its own zero, its vacuum level, so a change of binding energy between faces includes that of their potentials, and spectra wouldn't show it as it stands. Members can differ in their site and coverage, and their own records have the known errors."], "members": [{"member": "0", "note": "1s of C in C9H24HfN3, bonded to 2 H, N and C; its sort is unchecked against measurements", "r²SCAN": 290.05, "HSE06": 290.11, "PBEsol": 290.02}, {"member": "1", "note": "1s of C in C6H16HfN2, bonded to 2 H, N and C; its sort is unchecked against measurements", "r²SCAN": 290.29, "HSE06": 290.34, "PBEsol": 290.28}], "agreement": {"margin": 0.1, "all methods": {"on_each_member's_sign": {"agree": 2, "disagree": 0}, "on_each_pair's_order": {"agree": 1, "disagree": 0}}, "HSE06 against r²SCAN": {"on_each_member's_sign": {"agree": 2, "disagree": 0}, "on_each_pair's_order": {"agree": 1, "disagree": 0}, "mean_difference": 0.055, "mean_absolute_difference_as_percent_of_the_mean_size": 0.0, "mean_absolute_difference_in_changes_between_members_as_percent_of_their_mean_size": 4.2}, "PBEsol against r²SCAN": {"on_each_member's_sign": {"agree": 2, "disagree": 0}, "on_each_pair's_order": {"agree": 1, "disagree": 0}, "mean_difference": -0.02, "mean_absolute_difference_as_percent_of_the_mean_size": 0.0, "mean_absolute_difference_in_changes_between_members_as_percent_of_their_mean_size": 8.3}}}]}